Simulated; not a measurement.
{"property": "core-level binding energies and their shifts (XPS)", "surface": "hydroxylated anatase TiO₂(001), with 4.7 terminal OH per nm²", "species": "What this step leaves on the surface.", "step": "First ligand exchange, on hydroxylated anatase TiO₂(001), with 4.7 terminal OH per nm²: TiI₄ binds at O–H and loses I as HI", "equation": "O–H* + TiI₄ → O–TiI₃* + HI", "notation": "A star marks what is bound to the surface.", "molecules": ["TiI₄, titanium tetraiodide", "HI, hydrogen iodide"], "structure_from": "r²SCAN+rVV10 in our DFT code relaxed it, after a search with a learned potential. In that functional the step's energy is -0.57 eV, where a negative one is downhill. That doesn't show that the step occurs, and the product may have lower forms.", "series": ["Core levels after a step on several surfaces: TiI₄ binds at X–H and loses I as HI, changing the surface", "Core levels after a step on hydroxylated anatase TiO₂(001), with 4.7 terminal OH per nm²: TiL₄ binds at O–H and loses L as HL, changing the ligand L", "Core levels after a step on hydroxylated anatase TiO₂(001), with 4.7 terminal OH per nm²: TiI₄ loses one I after another, the first as it arrives from the gas, changing the number of ligands already lost"], "slab": "The slab was cut from the bulk crystal, with 4 trilayers, of which the lowest 2 are held. Split water has opened every third row of its Ti–O–Ti bridges, at places that were sought with the learned potential PET-MAD and ranked in r²SCAN+rVV10. Its back has the same ending, which is held too. Here its cell has 78 O, 37 Ti, 11 H and 3 I in all, on 1.28 nm², which makes 0.78 of the added species per nm². The spacing of the opened rows is this cell's, and the slab leaves out the real clean face's reconstruction. One OH in six gives no hydrogen bond.", "definition": "A binding energy is the energy that takes one electron out of that atom's core shell, with the other electrons relaxed and the nuclei held, as in the main line of an X-ray photoelectron spectrum (XPS). It counts from the clean face's vacuum level, with the substrate's own lines held where they are on the clean face, as spectra are aligned in practice. A measured spectrum counts from the sample's Fermi level, and so lies several eV lower, so it's the distances between the lines here, the substrate's included, that compare with one. A shift is this line less the other, so that a positive one is a higher binding energy. Its initial-state part is the change in the depth of the shell's Kohn–Sham level without a hole, and its final-state part is the rest, which is negative where the hole is better screened. Satellites, multiplets and vibrations are left out.", "method": "Plane-wave PAW DFT in VASP 6.6.1, in r²SCAN, HSE06 and PBEsol, all on that one structure, with a cutoff of 450 eV, real-space projectors, Gaussian smearing of 0.05 eV, a shifted 2×2 mesh, and the Coulomb kernel cut off across the vacuum. The PAW files are O, Ti_sv, H and I. Each energy is the difference of two self-consistent total energies, with and without the hole (ΔSCF). The hole is spherical and has no spin, and the rest of the core is frozen. The runs have no spin. The electron leaves the slab. Our own classical correction turns the thin slab, with a hole in every cell, into a thick solid with one hole. It treats the hole as a charge in a layered dielectric (after Komsa and Pasquarello, Phys. Rev. Lett. 110, 095505, 2013), whose permittivity is the slab's own answer to a field in r²SCAN. With a hole the bands' fillings are held, with few or no empty bands, so VASP's warnings of too few bands and of their order are expected. The energy is minimised until a step gains under 3 meV, or for at most 16 steps (twice, if those still gain over 30), in PBEsol from the ground state's orbitals, and then in each other functional from the last one's. That aims at the state which grows out of the ground state, though where the hole pulls an empty level down, electrons can drift into it. HSE06 took one point of that mesh, plus r²SCAN's change from there to the whole mesh. Charges are Bader's, from critic2, and count the hole's own. They're only a rough guide to a shift, since a hole makes its atom's basin swell, and the border between two atoms of one element moves easily. So a species' gain of Bader electrons overstates what the hole draws from the slab, most of all where its atom is bonded to the surface. A bond here is a distance within about 0.4 Å of the sum of two covalent radii.", "scale": "The calculation gives only differences, so each functional is made to match one measured line of each element, which no shift depends on: Ti 2p3/2 at 453.8 eV from the Fermi level in titanium (as given by the X-Ray Data Booklet), with HSE06 made to match r²SCAN on TiCl4 gas instead; I 3d5/2 at 627.56 eV in HI gas (as given by Beach, 1985); O 1s at 539.9 eV in H2O gas (as given by Ozaki et al., 2016). ", "known_errors": "Our lab check was on OH, water and small molecules on oxides, half of them on TiO₂. r²SCAN missed 14 measured shifts between two lines of one element in one sample by 0.30 eV on average, or 11% of their mean size (HSE06 by 0.31 eV and PBEsol by 0.29 eV), and by 1.1 at most, and had the right sign in 14 of the 14 of 0.2 eV or more. It missed 4 distances between lines of unlike elements by 0.34 eV on average, or 0.16% (HSE06 by 0.26 eV and PBEsol by 0.53 eV), and by 0.5 at most. That met our own marks. It had no case like this one, with such a species on this sort of substrate, so these values' errors may be larger. A transition metal's own line in a compound is less sure: r²SCAN missed 6 measured shifts of Ti, Cr, Fe and Co between gases by 0.45 eV on average, or 18% (HSE06 by 0.30 eV). The scale of Ti is set in a metallic crystal, and carries over to other materials less well. On such scales r²SCAN's binding energies of gases were off from measurements by -0.1 to +0.1 eV for Sn, -1.2 to -0.3 eV for Ti, -1.1 to -0.3 eV for Cr, +0.3 to +0.4 eV for Fe and +0.2 to +0.9 eV for Co (at most 0.3%), and no other element was tested. A distance between such a line and another element's has that error too, and shifts between like compounds should be surer. On the molecules by which we chose the PAW files, r²SCAN's shifts differed on average from those of all-electron PySCF, whose whole core relaxes, by 0.09 eV for Ti (3%; 3 molecules; 0.10 eV in the final-state part alone), 0.05 eV for I (1%; 3 molecules; 0.32 eV in the final-state part alone) and 0.03 eV for O (2%; 8 molecules; 0.05 eV in the final-state part alone). In tests on a few insulators and semiconductors, a line moved by 0.03 eV on average and 0.16 at most with the holes twice as far apart, at the same coverage (21 holes, in PBEsol); by 0.03 eV on average and 0.10 at most with a thicker slab (9 holes, in PBEsol); by 0.01 eV on average and 0.08 at most with a finer k-mesh (15 holes, in PBEsol); by 0.03 eV on average and 0.13 at most with a cutoff of 600 eV and exact projectors (9 holes, in r²SCAN). Between our thin slabs of one compound, the distance of the substrate's own lines from each other varies by up to about 0.4 eV (0.7 in SrTiO₃). No shift of a surface species from a free molecule was checked against measurements, and such a one also has the error of the face's vacuum level. The lines are for this coverage, and include the field of the species in the other cells. In three PBEsol tests outside metals, a quarter of the coverage moved a line by 0.14 to 0.37 eV, or 14 to 27% of the species' change to the vacuum level. A line also depends on its structure: bonds 0.02 Å shorter moved one molecule's Hf 4f by 0.22 eV.", "doubts_on_the_structure": ["Each line's atom is described by its bonds in the structure that was used."], "substrate": {"about": "Its own lines are of a hole on one atom near the clean slab's middle, which is only 5 Å under its outermost atoms, moved by their initial-state shifts to the mean of that element's atoms there.", "binding_energy_eV": {"Ti 2p3/2": {"r²SCAN": 463.5, "HSE06": 463.84, "PBEsol": 463.03}, "O 1s": {"r²SCAN": 535.65, "HSE06": 535.76, "PBEsol": 535.69}}, "standard_deviation_of_those_atoms'_levels_in_r²SCAN_eV": {"Ti": 0.06, "O": 0.12}, "electronic_permittivity_in_the_slab's_middle_in_r²SCAN": 5.7, "change_of_the_vacuum_level_from_the_clean_face's_in_r²SCAN_eV": 0.57}, "lines": [{"line": "Ti 2p3/2", "atom": "Ti1", "which_is": "Ti in I3Ti, bonded to 3 I, and to 2 O of the surface", "atoms_like_it_with_itself": 1, "bond_lengths_ang": {"I": [2.55, 2.67, 2.68], "surface O": [1.82, 2.08]}, "height_over_the_clean_face's_outermost_heavy_atom_ang": 1.3, "binding_energy_eV": {"r²SCAN": 462.35, "HSE06": 462.38, "PBEsol": 461.99}, "shifts": [{"from": "the substrate's own line", "eV": {"r²SCAN": -1.15, "HSE06": -1.46, "PBEsol": -1.04}, "initial-state_part_in_r²SCAN_eV": -0.81, "final-state_part_in_r²SCAN_eV": -0.34}, {"from": "free TiI4's Ti bonded to 4 I", "eV": {"r²SCAN": -0.79, "HSE06": -0.7, "PBEsol": -0.82}, "initial-state_part_in_r²SCAN_eV": 0.01, "final-state_part_in_r²SCAN_eV": -0.8}], "in_r²SCAN": {"bader_charge_without_and_with_the_hole_e": [1.91, 1.6], "species'_gain_of_bader_electrons_with_the_hole": 0.37, "correction_for_the_hole's_images_already_included_eV": 2.91}}, {"line": "I 3d5/2", "atom": "I2", "which_is": "I in I3Ti, bonded to Ti", "atoms_like_it_with_itself": 3, "bond_lengths_ang": {"Ti": [2.68]}, "hydrogen_bonds": ["accepted from O, 2.55 Å from the H"], "height_over_the_clean_face's_outermost_heavy_atom_ang": 2.1, "binding_energy_eV": {"r²SCAN": 624.37, "HSE06": 624.44, "PBEsol": 624.42}, "shifts": [{"from": "free TiI4's I bonded to Ti", "eV": {"r²SCAN": -1.78, "HSE06": -1.77, "PBEsol": -1.76}, "initial-state_part_in_r²SCAN_eV": -0.85, "final-state_part_in_r²SCAN_eV": -0.93}], "in_r²SCAN": {"bader_charge_without_and_with_the_hole_e": [-0.49, 0.1], "species'_gain_of_bader_electrons_with_the_hole": 0.2, "range_of_the_like_atoms'_initial-state_shifts_from_this_one_eV": [-0.11, 0.31], "correction_for_the_hole's_images_already_included_eV": 2.91}}, {"line": "O 1s", "atom": "O3", "which_is": "surface O bonded to H and Ti, and to Ti of the species", "atoms_like_it_with_itself": 1, "bond_lengths_ang": {"H": [0.97], "Ti": [1.93], "species Ti": [2.08]}, "height_over_the_clean_face's_outermost_heavy_atom_ang": 0.3, "binding_energy_eV": {"r²SCAN": 537.19, "HSE06": 537.28, "PBEsol": 537.15}, "shifts": [{"from": "the substrate's own line", "eV": {"r²SCAN": 1.54, "HSE06": 1.52, "PBEsol": 1.46}, "initial-state_part_in_r²SCAN_eV": 0.51, "final-state_part_in_r²SCAN_eV": 1.03}], "in_r²SCAN": {"bader_charge_without_and_with_the_hole_e": [-1.26, -0.82], "correction_for_the_hole's_images_already_included_eV": 2.7}}, {"line": "O 1s", "atom": "O4", "which_is": "surface O bonded to Ti, and to Ti of the species", "atoms_like_it_with_itself": 1, "bond_lengths_ang": {"Ti": [1.8], "species Ti": [1.82]}, "height_over_the_clean_face's_outermost_heavy_atom_ang": -0.4, "binding_energy_eV": {"r²SCAN": 535.55, "HSE06": 535.59, "PBEsol": 535.61}, "shifts": [{"from": "the substrate's own line", "eV": {"r²SCAN": -0.1, "HSE06": -0.17, "PBEsol": -0.08}, "initial-state_part_in_r²SCAN_eV": -0.14, "final-state_part_in_r²SCAN_eV": 0.04}], "in_r²SCAN": {"bader_charge_without_and_with_the_hole_e": [-1.09, -0.71], "correction_for_the_hole's_images_already_included_eV": 2.68}}], "agreement_of_the_functionals": {"shifts_whose_sign_they_agree_on": 4, "shifts_whose_sign_they_disagree_on": 0, "other_shifts_within_0.1_eV_of_zero_in_one_or_more": 1, "their_mean_span": "0.15 eV, or 14% of the shifts' mean size"}, "clean_face's_top_atoms'_binding_energies_in_r²SCAN_eV": ["O bonded to H and Ti, 0.1 Å deep: 536.17", "O bonded to H and Ti, 0.1 Å deep: 536.97", "Ti bonded to 5 O, 1.7 Å deep: 463.21", "O bonded to 2 Ti, 0.9 Å deep: 535.73", "O bonded to 3 Ti, 1.9 Å deep: 535.79", "O bonded to 3 Ti, 3.5 Å deep: 535.63"], "structure": {"about": "In Å, with z along the outward normal. The atoms with lines are numbered, and the rest of the species and the slab's nearest atoms follow.", "cell_ang": [[11.325, 0.0, 0.0], [0.0, 11.325, 0.0], [0.0, 0.0, 24.0]], "atoms": ["Ti1 0.00 0.00 0.00", "I2 -1.09 -2.29 0.87", "O3 0.24 1.81 -0.99", "O4 0.22 -0.63 -1.69", "I 2.17 0.04 1.34", "I -1.78 1.44 1.38", "H 0.01 2.51 -0.36", "Ti 0.23 -2.00 -2.86", "Ti 0.24 2.55 -2.77", "H -3.00 -1.35 -0.56", "O 0.24 4.23 -2.31", "O -1.67 -1.92 -3.29", "O 2.12 -1.92 -3.30", "O 2.13 2.21 -3.17", "O -1.64 2.24 -3.19", "O 0.25 -3.71 -2.22", "H 4.06 -0.03 -1.31", "O 0.23 -1.64 -4.80", "H -3.71 0.51 -1.31", "O 3.98 -1.02 -1.41", "O -3.50 -1.03 -1.33", "O -3.87 1.49 -1.44"]}, "run_times": ["the ground state of a slab in VASP, in PBEsol and then r²SCAN, with its answer to a field (129 atoms): 1,791 s on 16 vCPUs (Intel Xeon).", "the ground state of a slab in VASP, in PBEsol and then r²SCAN and then HSE06 (129 atoms): 3,089 s on 16 vCPUs (AMD EPYC).", "a core hole of a slab in VASP, in PBEsol and then r²SCAN, 4 runs (129 atoms): 591 to 1,154 s each on 16 vCPUs (AMD EPYC, Intel Xeon).", "a core hole of a slab in VASP, in PBEsol and then r²SCAN and then HSE06, 4 runs (129 atoms): 1,655 to 2,835 s each on 16 vCPUs (AMD EPYC, Intel Xeon)."]}